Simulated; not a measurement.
{"material": "amorphous SnO₂", "defect": "Sn vacancy", "method": "These results are calculated by density functional theory, in the hybrid HSE06 unless a key names another functional. The film is modelled by 6 periodic cells, with no surface, which were chosen from 8 for a low energy and a wide gap. First the learned potential PET-MAD-S 1.6 quenched them from the melt at about 60 K/ps, with springs to keep hot anions from pairing. r²SCAN then aged each by keeping whichever of over 100 local disturbances lowered it, and r²SCAN+rVV10 relaxed it to zero stress. Plain r²SCAN then relaxed its atoms once more. Each site is a random Sn atom of a cell. The film only relaxes about the defect, and isn't melted or annealed with it. The search can move the defect by a bond or more, and to another place at each charge. Our plane-wave PAW DFT code relaxed each charge at fixed volume and spin, first in r²SCAN (500 eV) from distorted starts and from the neighbouring charges' structures, and then in HSE06 (450 eV) from the best of those, at the k-point (¼, ¼, ¼), with Γ too for the band edges. Spin–orbit coupling and zero-point motion are left out. Charged cells have Kumagai and Oba's correction, and vertical levels that of Gake et al., both in our own code, with the film's dielectric constants from perturbation theory in r²SCAN, at Γ in one to three of its cells.", "known_error": "In our tests, mostly on vacancies, H and main-group guests in oxides and nitrides, a site's thermodynamic level in HSE06 moved by 0.05 eV in VASP at the same structures (root mean square), by 0.2 in a cell four times as large, and by 0.2 with 60% more starts, which moved a mean of six sites by 0.1. Most hardly moved, and a few by 1 eV or more. Those starts moved HSE06's vertical levels by 0.4 eV, and formation energies in both HSE06 and r²SCAN by 0.2, apart from two sites in Si₃N₄. Where we compared them, HSE06's gaps of such cells lay from about 1.5 eV under measured ones (SiO₂ and AlN) to about 1 over (Nb₂O₅), so whether a level near an edge is in a real film's gap isn't settled.", "check_against_measurements": "In HSE06, eleven vertical levels in amorphous oxides were 0.9 eV from measured absorption, photoemission and detrapping energies (root mean square), which misses our bar of 0.6, though an absorption also has the attraction that these leave out. The error in a change was 1.2 eV, against 2.1 for predicting none. HSE06's thermodynamic levels in two silicate glasses failed against redox potentials in melts: under 80% of pairs were in order, and changes were worse than predicting none. A melt compensates each charge and these cells don't, and the errors follow the defect's charge, by about 1 eV for each unit.", "definitions": "A level is the Fermi level at which two relaxed charges are equal in energy, whatever barrier lies between them. A vertical level keeps the atoms of its first charge, and has no attraction between electron and hole. Each method's edges are its own highest filled and lowest empty levels of the same cell with nothing added. They can be tail states, and they and the film's own traps can lie on the miscoordinated atoms that a fast quench leaves. U is the level at which a charge gains an electron less that at which it loses one. It is given only at sites where every carrier is on or beside the defect, so its mean needn't be the difference of the mean levels. A carrier counts as spread if under about half of it lies in a sphere of 15 atoms' volume. So small a cell can't hold a shallow, hydrogen-like state. A state with no unpaired electron is spin-restricted. Each method has its own state of each charge, which is the lowest that it found, except that one with a spread carrier has to be 0.7 eV lower to count, and one with a carrier trapped elsewhere 0.5 eV. Charges that weren't tried can be lower, as the film itself can trap further carriers. A bond is any contact within 0.45 Å of the covalent radii's sum that no third atom bridges at over 80°. Formation energies have the Fermi level at the method's own valence edge, and exchange atoms with grey Sn. They leave out what the glass itself gained, where undoing the defect shows a gain. An atom's spin or share is that in its Voronoi cell.", "charges_tried": ["−2", "−3", "−4"], "site": "4 of 6", "place_angstrom": [7.62, 4.99, 5.15], "bonds_of_the_Sn_that_was_there_in_r2scan": "O at 2.04, O at 2.07, O at 2.14, O at 2.19, O at 2.20, O at 2.26, O at 2.28 Å", "the_host_cells_atoms_by_number_of_bonds_in_r2scan": {"O": {"2": 5, "3": 63, "4": 2}, "Sn": {"5": 5, "6": 28, "7": 2}}, "structure_before_relaxing_made_from_the_r2scan_host": {"lattice_angstrom": [[11.402, 0.117, -0.238], [0.113, 10.797, -0.205], [-0.235, -0.208, 10.659]], "positions_angstrom": {"O1": [2.22, 2.74, 1.47], "O2": [10.14, 9.42, 7.21], "O3": [3.36, 10.48, 5.67], "O4": [4.82, 5.14, 2.69], "O5": [4.59, 1.64, 4.82], "O6": [10.45, 1.57, 7.45], "O7": [7.07, 0.49, 0.12], "O8": [5.17, 8.5, 3.96], "O9": [1.44, 6.41, 10.57], "O10": [8.91, 8.32, 10.08], "O11": [3.49, 7.62, 2.02], "O12": [1.9, 9.0, 4.28], "O13": [7.4, 3.14, 1.18], "O14": [3.77, 1.87, 7.65], "O15": [5.37, 4.97, 5.31], "O16": [0.15, 0.41, 1.94], "O17": [3.04, 10.52, -0.05], "O18": [6.83, 8.38, 1.45], "O19": [1.16, 1.47, 4.65], "O20": [9.75, 6.86, 6.24], "O21": [1.24, 2.93, 6.63], "O22": [5.2, -0.11, 2.29], "O23": [4.04, 1.62, 10.19], "O24": [9.22, 9.83, 1.95], "O25": [0.78, 7.86, 6.42], "O26": [7.32, 1.51, 8.49], "O27": [4.08, 4.76, 0.13], "O28": [5.25, 10.15, 8.38], "O29": [9.71, 6.1, 0.91], "O30": [0.21, 1.46, 10.11], "O31": [10.88, 10.2, 4.36], "O32": [9.63, 2.24, 1.26], "O33": [7.23, 6.4, 6.62], "O34": [8.12, 0.89, 6.21], "O35": [3.98, 7.84, 10.3], "O36": [1.44, 0.55, 8.09], "O37": [11.1, 7.4, 3.46], "O38": [4.69, 7.66, 6.62], "O39": [7.44, 8.8, 7.42], "O40": [0.36, 9.16, 9.96], "O41": [5.99, 3.77, 9.64], "O42": [0.21, 4.2, 0.44], "O43": [2.89, 9.01, 8.07], "O44": [4.55, 4.91, 7.85], "O45": [6.12, 10.11, 5.53], "O46": [9.46, 0.08, 9.95], "O47": [8.53, 8.98, 4.76], "O48": [6.99, 6.7, 4.02], "O49": [4.88, 2.65, 2.16], "O50": [3.11, 3.71, 5.02], "O51": [2.17, 5.82, 7.39], "O52": [9.02, 3.25, 9.31], "O53": [7.16, 3.84, 6.95], "O54": [2.89, 0.24, 3.04], "O55": [7.54, 0.88, 3.23], "O56": [1.36, 5.55, 2.45], "O57": [0.16, 5.04, 5.16], "O58": [2.07, 3.61, 9.36], "O59": [10.77, 6.77, 8.64], "O60": [11.27, 3.57, 2.83], "O61": [9.79, 1.86, 4.08], "O62": [2.92, 6.83, 4.86], "O63": [10.98, 4.37, 7.98], "O64": [6.67, 5.95, 1.2], "O65": [8.96, 4.8, 3.41], "O66": [6.96, 3.39, 4.07], "O67": [8.33, 5.88, 9.1], "O68": [6.23, 6.97, 9.26], "O69": [9.41, 3.76, 5.83], "O70": [1.0, 8.77, 1.81], "Sn71": [8.86, 0.12, 4.51], "Sn72": [2.14, 4.84, 0.61], "Sn73": [2.79, 1.8, 5.85], "Sn74": [1.85, 7.33, 3.16], "Sn75": [6.54, 5.22, 8.24], "Sn76": [3.58, 5.39, 6.1], "Sn77": [9.15, 7.83, 8.05], "Sn78": [2.14, 8.26, 10.86], "Sn79": [5.74, 4.19, 1.05], "Sn80": [10.49, 8.4, 5.16], "Sn81": [8.48, 2.84, 2.86], "Sn82": [4.77, 8.16, 8.59], "Sn83": [5.46, 7.08, 2.52], "Sn84": [7.95, 7.13, 0.25], "Sn85": [10.74, 5.54, 2.77], "Sn86": [0.23, 2.34, 1.35], "Sn87": [2.69, 8.52, 6.11], "Sn88": [0.23, 5.89, 7.07], "Sn89": [6.62, 8.07, 5.49], "Sn90": [11.21, 3.16, 4.88], "Sn91": [10.58, 9.77, 0.51], "Sn92": [3.67, 1.19, 1.41], "Sn93": [4.03, 3.37, 9.06], "Sn94": [10.11, 5.09, 9.69], "Sn95": [1.11, 10.56, 3.38], "Sn96": [3.26, 0.17, 8.91], "Sn97": [8.7, 2.59, 7.31], "Sn98": [7.24, 10.33, 1.57], "Sn99": [11.01, -0.07, 8.61], "Sn100": [0.64, 2.56, 8.49], "Sn101": [4.91, 3.5, 4.0], "Sn102": [6.89, 10.73, 7.26], "Sn103": [8.13, 1.72, 10.36], "Sn104": [4.68, 10.48, 4.02]}}, "gap_in_hse06_ev": 2.2, "gap_in_r2scan_ev": 1.12, "levels": [{"charges": "−2/−3", "above_valence_edge_in_hse06_ev": 2.73, "below_conduction_edge_in_hse06_ev": -0.54, "above_valence_edge_in_r2scan_ev": 1.61, "notes_on_hse06": ["Here it lies above the conduction edge, so charge −3 is at best metastable."]}, {"charges": "−3/−4", "above_valence_edge_in_hse06_ev": 1.38, "below_conduction_edge_in_hse06_ev": 0.81, "above_valence_edge_in_r2scan_ev": 0.75}, {"charges": "−2/−4", "above_valence_edge_in_hse06_ev": 2.06, "below_conduction_edge_in_hse06_ev": 0.14, "above_valence_edge_in_r2scan_ev": 1.18}], "vertical_levels": [{"from_charge": "−3", "to_charge": "−4", "above_valence_edge_in_hse06_ev": 2.91, "below_conduction_edge_in_hse06_ev": -0.72, "notes_on_hse06": ["Here it lies within the conduction band."]}], "u_by_charge_in_hse06_ev": {"−3": -1.35}, "states_in_hse06": [{"charge": "−2", "unpaired_electrons": 0, "carriers": "on or beside the defect", "lowest_of_the_charges_tried_at_fermi_levels": "below 2.06 eV", "formation_energy_in_r2scan_ev": 10.36, "correction_included_in_hse06_ev": 1.13, "new_bonds_between_anions": ["O15–O33 at 1.43 Å"], "other_minima": [{"uncorrected_energy_over_this_in_hse06_ev": 0.39, "unpaired_electrons": 0}, {"uncorrected_energy_over_this_in_hse06_ev": 1.61, "unpaired_electrons": 2, "carriers": "some trapped elsewhere in the film"}], "unpaired_electrons_tried_in_either_method": [0, 2], "starts": {"HSE06": 3, "r²SCAN": 35}, "largest_force_ev_per_angstrom": 0.033, "relaxed_positions_of_atoms_that_moved_over_0.15_angstrom": {"O4": [4.93, 5.14, 2.81], "O7": [7.03, 0.72, 0.22], "O15": [5.51, 5.49, 5.34], "O18": [6.67, 8.46, 1.11], "O19": [1.2, 1.32, 4.81], "O21": [1.43, 2.88, 6.64], "O22": [5.0, -0.14, 2.08], "O24": [9.1, 10.0, 1.93], "O26": [7.49, 1.25, 8.47], "O28": [5.36, 10.02, 8.45], "O29": [9.27, 6.01, 0.46], "O32": [9.63, 2.47, 1.2], "O33": [6.49, 6.13, 6.15], "O34": [8.17, 0.68, 6.13], "O37": [11.27, 7.37, 3.58], "O38": [4.36, 7.51, 6.7], "O39": [7.53, 8.52, 7.26], "O44": [4.57, 4.78, 7.77], "O45": [6.06, 9.87, 5.66], "O47": [8.69, 8.91, 4.76], "O48": [7.07, 7.02, 3.54], "O50": [3.51, 3.77, 5.16], "O52": [8.91, 3.25, 9.17], "O53": [7.0, 3.5, 6.94], "O54": [2.88, 0.39, 3.1], "O55": [6.95, 0.06, 3.6], "O57": [0.31, 4.87, 5.32], "O60": [11.46, 3.41, 3.0], "O61": [9.61, 1.76, 3.81], "O64": [6.39, 6.05, 0.98], "O65": [9.21, 5.06, 3.1], "O66": [7.09, 3.14, 4.07], "O67": [8.37, 5.88, 8.49], "O68": [6.19, 6.83, 9.06], "O69": [9.62, 3.47, 5.79], "Sn71": [8.8, 0.03, 4.31], "Sn73": [2.96, 1.77, 5.85], "Sn75": [6.58, 5.02, 8.05], "Sn76": [3.58, 5.54, 6.16], "Sn80": [10.62, 8.46, 5.22], "Sn81": [8.6, 3.24, 2.86], "Sn84": [7.74, 7.15, 0.01], "Sn85": [11.09, 5.41, 3.21], "Sn89": [6.83, 8.03, 5.17], "Sn90": [11.28, 2.9, 4.98], "Sn94": [9.95, 5.01, 9.57], "Sn97": [8.63, 2.44, 7.14], "Sn98": [7.07, 10.33, 1.49], "Sn101": [5.22, 3.54, 4.07], "Sn102": [7.02, 10.49, 7.26], "Sn104": [4.9, 10.54, 3.95]}}, {"charge": "−3", "unpaired_electrons": 1, "carriers": "on or beside the defect", "formation_energy_in_r2scan_ev": 11.97, "correction_included_in_hse06_ev": 1.85, "atoms_with_most_spin": [{"atom": "O66", "spin": 0.82, "from_where_the_vacancy_was_made_angstrom": 2.1, "bonds": "Sn at 2.05, Sn at 2.12 Å"}], "other_minima": [{"uncorrected_energy_over_this_in_hse06_ev": -0.35, "unpaired_electrons": 1, "carriers": "some trapped elsewhere in the film"}], "unpaired_electrons_tried_in_either_method": [1], "starts": {"HSE06": 4, "r²SCAN": 21}, "largest_force_ev_per_angstrom": 0.029, "relaxed_positions_of_atoms_that_moved_over_0.15_angstrom": {"O1": [2.06, 2.78, 1.45], "O3": [3.52, 10.52, 5.61], "O4": [4.91, 5.25, 2.85], "O5": [4.76, 1.69, 4.89], "O7": [7.07, 0.75, 0.2], "O8": [5.04, 8.6, 3.84], "O10": [9.04, 8.1, 10.18], "O13": [7.26, 3.22, 1.63], "O15": [5.43, 5.24, 5.47], "O18": [6.61, 8.51, 0.89], "O19": [1.22, 1.35, 4.74], "O20": [9.99, 6.86, 6.21], "O21": [1.4, 2.81, 6.68], "O22": [5.04, -0.03, 2.08], "O24": [9.07, 9.99, 1.94], "O25": [0.97, 7.86, 6.49], "O29": [9.02, 5.71, 0.42], "O32": [9.5, 2.58, 1.07], "O33": [7.34, 6.99, 6.38], "O34": [8.17, 0.71, 6.15], "O37": [11.29, 7.4, 3.6], "O38": [4.39, 7.45, 6.73], "O39": [7.63, 8.96, 8.12], "O41": [5.99, 3.37, 10.0], "O44": [4.68, 4.71, 7.84], "O45": [6.12, 9.82, 5.72], "O47": [8.73, 8.92, 4.8], "O48": [7.07, 7.12, 3.25], "O49": [4.69, 2.76, 2.34], "O50": [3.28, 3.72, 5.15], "O51": [2.18, 5.66, 7.54], "O52": [8.91, 3.26, 9.13], "O53": [7.15, 3.66, 6.76], "O55": [6.94, -0.05, 3.62], "O57": [0.37, 4.85, 5.32], "O60": [11.23, 3.42, 2.97], "O61": [9.56, 1.68, 3.72], "O64": [6.26, 6.07, 0.84], "O65": [9.18, 5.17, 3.2], "O66": [7.06, 3.2, 4.11], "O67": [8.33, 5.91, 8.48], "O68": [6.12, 6.78, 8.92], "O69": [9.6, 3.39, 5.66], "Sn71": [8.79, 0.0, 4.33], "Sn73": [2.96, 1.75, 5.88], "Sn75": [6.59, 5.43, 7.3], "Sn79": [5.62, 4.23, 1.22], "Sn80": [10.7, 8.49, 5.27], "Sn81": [8.79, 3.29, 2.89], "Sn83": [5.38, 7.26, 2.24], "Sn84": [7.69, 7.06, -0.14], "Sn85": [11.08, 5.45, 3.27], "Sn86": [0.08, 2.38, 1.28], "Sn89": [6.84, 8.1, 4.89], "Sn90": [11.34, 2.91, 5.0], "Sn91": [10.43, 9.76, 0.47], "Sn92": [3.56, 1.28, 1.46], "Sn94": [9.9, 5.02, 9.53], "Sn97": [8.67, 2.47, 7.16], "Sn98": [7.09, 10.33, 1.44], "Sn101": [5.06, 3.68, 4.18], "Sn102": [6.99, 10.58, 7.33], "Sn103": [7.71, 2.18, 10.35], "Sn104": [4.94, 10.61, 3.96]}}, {"charge": "−4", "unpaired_electrons": 0, "lowest_of_the_charges_tried_at_fermi_levels": "above 2.06 eV", "formation_energy_in_r2scan_ev": 12.72, "correction_included_in_hse06_ev": 2.89, "unpaired_electrons_tried_in_either_method": [0], "starts": {"HSE06": 2, "r²SCAN": 15}, "largest_force_ev_per_angstrom": 0.021, "relaxed_positions_of_atoms_that_moved_over_0.15_angstrom": {"O1": [2.06, 2.77, 1.41], "O3": [3.51, 10.51, 5.59], "O4": [4.94, 5.26, 2.83], "O5": [4.75, 1.67, 4.87], "O7": [7.01, 0.86, 0.29], "O8": [5.05, 8.59, 3.84], "O10": [9.05, 8.14, 10.18], "O11": [3.43, 7.72, 1.92], "O13": [7.36, 3.5, 1.42], "O15": [5.47, 5.26, 5.45], "O18": [6.62, 8.54, 0.86], "O19": [1.2, 1.32, 4.77], "O20": [9.98, 6.87, 6.2], "O21": [1.38, 2.83, 6.65], "O22": [5.04, -0.05, 2.08], "O23": [3.88, 1.61, 10.23], "O24": [9.09, 10.03, 1.94], "O25": [0.97, 7.87, 6.46], "O29": [9.08, 5.81, 0.46], "O32": [9.47, 2.49, 1.17], "O33": [7.36, 7.0, 6.38], "O34": [8.15, 0.74, 6.15], "O35": [3.84, 7.77, 10.17], "O37": [11.28, 7.38, 3.58], "O38": [4.4, 7.47, 6.69], "O39": [7.64, 8.97, 8.11], "O41": [5.92, 3.38, 9.92], "O42": [0.07, 4.29, 0.45], "O44": [4.63, 4.76, 7.81], "O45": [6.12, 9.81, 5.73], "O47": [8.73, 8.94, 4.81], "O48": [7.09, 7.16, 3.23], "O49": [4.72, 2.76, 2.27], "O50": [3.36, 3.71, 5.1], "O51": [2.18, 5.68, 7.47], "O52": [8.95, 3.29, 9.18], "O53": [7.09, 3.65, 7.01], "O54": [2.88, 0.38, 3.1], "O55": [6.95, -0.06, 3.62], "O57": [0.35, 4.84, 5.31], "O60": [11.35, 3.41, 2.98], "O61": [9.61, 1.75, 3.81], "O64": [6.23, 6.11, 0.78], "O65": [9.2, 5.11, 3.22], "O66": [7.06, 3.08, 4.1], "O67": [8.33, 5.97, 8.53], "O68": [6.11, 6.81, 8.9], "O69": [9.61, 3.47, 5.77], "Sn71": [8.8, 0.04, 4.34], "Sn73": [2.95, 1.78, 5.84], "Sn75": [6.57, 5.46, 7.31], "Sn79": [5.58, 4.26, 1.16], "Sn80": [10.69, 8.48, 5.24], "Sn81": [8.61, 3.28, 2.94], "Sn83": [5.39, 7.26, 2.23], "Sn84": [7.7, 7.08, -0.16], "Sn85": [11.09, 5.41, 3.24], "Sn86": [0.05, 2.38, 1.31], "Sn87": [2.81, 8.59, 6.03], "Sn89": [6.86, 8.1, 4.88], "Sn90": [11.28, 2.89, 4.98], "Sn94": [9.92, 5.07, 9.55], "Sn97": [8.64, 2.5, 7.19], "Sn98": [7.1, 10.35, 1.44], "Sn101": [5.21, 3.64, 4.16], "Sn102": [6.99, 10.59, 7.33], "Sn103": [7.7, 2.25, 10.37], "Sn104": [4.94, 10.6, 3.95]}}]}